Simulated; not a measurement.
{"formula": "Ca2SnO4", "space_group": "Imma", "property": "point defect", "of": {"defect": "Pm on Ca's site", "site": ["Ca", "4e", 0, 0.25, 0.6114]}, "method": {"name": "r²SCAN supercell at one k-point, searched from several starting structures in PBEsol, relaxed in VASP, given its energies by single points in our DFT code, corrected for its size, and set against HSE06's band edges, with the 4f electrons of Pm held in the core, as many as Pm³⁺ has", "program": "VASP 6.6.1 for the supercells' structures, with our DFT code for their energies, our DFT code for the band edges and the permittivity, and pydefect 0.10.1 for the correction", "known_error": "This sort of defect wasn't checked systematically, but donors' levels deeper than 0.1 eV were 0.4 eV from measured ones on average, and anion vacancies' 0.6 eV; any level at which the 4f shell of Pm gains or loses an electron is missing, and so is any charge that needs one; formation energies were 0.5 eV off for Schottky and Frenkel pairs, nearly all in halides, and a like calculation of neutral oxygen vacancies was 0.8 eV off. All those tests but the oxygen vacancies' had VASP's energies for the supercells, and not our DFT code's. The cells weren't relaxed again in our DFT code, which would usually change the energies only slightly."}, "notes": ["Charges from +1 to −1 were calculated, in a supercell of 70 atoms whose images lie 9.5 Å apart. There, at one mean-value k-point, away from Γ, VASP relaxed twelve defect structures with PBEsol, and then, with r²SCAN, the best at each charge that the defect held. A relaxation stops, often at its first step in the second functional, once it is predicted to gain under 4 meV more in the first or 8 meV in the second, and that gain is counted. One that runs out of steps may have up to 50 meV left. The size correction (after Kumagai and Oba) uses a static permittivity of 8.2 to 10.6 by axis. Of two sites it is on the one that is lowest at a charge of +1, by 0.20 eV in PBEsol. Its other charges were started only there, and on another site its levels may differ.", "The remaining notes are on the crystal's structure and ground state.", "The gap in r²SCAN is typically 20 to 30% too narrow, by our tests."], "caution": "Some of these results are doubtful; see the notes after them.", "structure": {"cell": {"a": 6.474, "b": 6.645, "c": 9.523}, "sites": [["Ca", "4a", 0, 0, 0], ["Ca", "4e", 0, 0.25, 0.6114], ["Sn", "4c", 0.25, 0.25, 0.25], ["O", "8h", 0, 0.0373, 0.2486], ["O", "8i", 0.24, 0.25, 0.0364]], "relaxed_in": "r²SCAN", "starting_structure": "a guess, made by putting other elements into another crystal's structure, and relaxing or resizing it with learned potentials"}, "values": {"host_band_gap_eV": 3.74, "stable_charges": [1, 0], "transition_levels": [{"charges": "+1/0", "above_valence_band_eV": 3.68, "below_conduction_band_eV": 0.06, "kind": "shallow donor"}], "formation_energy_with_fermi_level_at_valence_band_top_eV": {"+1": -2.38, "0": 1.3, "-1": 5.28}, "formation_energy_with_fermi_level_in_mid_gap_eV": -0.51, "growth_for_these_energies": {"favours_the_defect": "most", "chemical_potentials_from_elements_at_0_K_eV": {"Pm": -4.83, "Ca": -3.41}, "in_equilibrium_with": ["the phases into which the crystal would decompose, in its place", "elemental Sn", "solid CaO from the Materials Project", "solid CaSnO₃ from the Materials Project", "solid Pm₂Sn₂O₇ (structure by analogy)"]}}, "ground_state": {"method": "r²SCAN", "program": "our DFT code", "energy_above_hull_meV_per_atom": 77, "magnetic_order": "none"}, "notes_on_the_results": {"notes": ["Aligned by the mean electrostatic potential, HSE06's valence-band top lies 0.78 eV below r²SCAN's, and its conduction-band bottom 0.26 eV above r²SCAN's, whose gap is 2.69 eV with the supercell's settings. These values leave out spin–orbit coupling, which hardly changes the ground state's gap. Unless it is said below, a deep level stays put while those edges move, so its depth changes by that edge's shift.", "The formation energies and levels are from single points in our DFT code with r²SCAN, at the same k-point, on the structures that VASP relaxed: the perfect cell's and the defect's at charges of +1 and −1. The elements' energies are our DFT code's too, as the chemical potentials are. The structures, the spins, the orbitals that decide which states count and the band masses are VASP's. So are r²SCAN's own gap and band edges above. Our DFT code holds the 4f electrons of Pm in the core too, with an f projector that was set by agreement with VASP.", "The level (+1/0) is shallow: no deeper state of its electron was found by a search that began in PBEsol, and a hydrogen-like model with a calculated band mass of 0.38 free-electron masses binds it by roughly 0.059 eV. No negative state was found to be stable in the gap (though the crossing (+1/−1) lies only 0.09 eV inside the conduction band).", "At a charge of +1, it has 4 O at 2.16 to 2.31 Å, where Ca had 4 O at 2.19 to 2.33 Å.", "At a charge of −1 it or the atoms near it can rearrange, but the best such structure that was found misses being stable by 0.25 eV where it comes nearest: it has 4 O at 2.09 to 2.30 Å, where Ca had 4 O at 2.19 to 2.33 Å, and one O atom has moved 1.5 Å off its site.", "These energies put the crystal 51 meV per atom above its competing phases of other formulas, so it is taken as level with them, which narrows the chemical potentials' range or fixes them.", "The 4f electrons of Pm are held in the core, so any band edge, level or trapping that they would bring is left out. At a charge of −1 the extra electrons spread widely from each of the search's usual starting structures that settled in PBEsol, whose conduction band lies too low. So four distorted starting structures were relaxed again at a k-point where that band lies 0.80 eV higher. The lowest structure that kept those electrons localised was relaxed in r²SCAN at the usual k-point, and kept them there too.", "O₂ is taken as no richer than at 1000 K and 1 bar, and all else is at 0 K. With the Fermi level less than 2.38 eV above the valence-band top its energy is below zero, so it would form until it had pushed the Fermi level back. No growth is in equilibrium with so unstable a crystal. Its own atoms' chemical potentials are on average 0.05 eV higher than those that are used, and one element's may be many times that, which would shift the formation energies, but not the levels.", "Only the nearest neighbours are listed, so longer bonds may be left out. HSE06 often makes so wide a gap too narrow, by a few tenths of an eV or, in the widest, by over 2 eV, so levels may lie further from one edge or both than is given, and one just inside the true gap may be missed. The edges' error also passes into the formation energies of charged states, and of those with a shallow or localised carrier.", "The remaining notes are on the crystal's structure and ground state.", "The crystal lies 77 meV per atom above another structure of this formula, a measured one (COD 1529022) in space group Pbam."]}, "run_times": {"this_property": ["Our DFT code, r²SCAN single point (14 atoms, 48 k-points): 10 s on 4 vCPUs (AMD EPYC).", "Our DFT code, HSE06 single point with band energies (14 atoms, 48 k-points, bands at 2 k-points): 51 s on 16 vCPUs (AMD EPYC).", "Our DFT code, r²SCAN single point with band energies (14 atoms, 5×5×5 k-mesh, bands at 4 k-points): 15 s on 4 vCPUs (AMD EPYC).", "Our DFT code, r²SCAN DFPT Γ-point phonons, permittivity and Born charges with their ground state (14 atoms, 48 k-points, further k-points of its own for the field's response): 21 s on 16 vCPUs (AMD EPYC).", "pydefect, finite-size charge corrections, 18 runs: 1 to 3 s each on 4 vCPUs (AMD EPYC), summing to 38 s.", "Our DFT code, r²SCAN single point, 2 runs (70 atoms, 1 k-point, charged cell): 11 to 12 s each on 16 vCPUs (Intel Xeon).", "Our DFT code, r²SCAN single point (70 atoms, 1 k-point): 49 s on 4 vCPUs (Intel Xeon).", "Its runs, timed or not, include those on the perfect crystal, and any on an element, but not those behind its hull of competing phases."]}}